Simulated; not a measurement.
{"formula": "YAuGe", "space_group": "P6_3mc", "property": "sound speeds, the Debye temperature, and rough estimates of the thermal conductivity", "method": {"name": "Christoffel's equation for sound, starting from the crystal as relaxed in PBEsol", "program": "dft", "run_in": "PBEsol", "by_quantity": ["Debye temperature, longitudinal speed of sound, transverse speed of sound: PBEsol, from the elastic constants"], "in_general": "The elastic constants, from strained cells in the ground state's own method, give the speeds and the Debye temperature. Cahill's model gives the conductivity of a glass, and Slack's formula a rough one for the crystal, with no scattering calculated and the anharmonicity guessed from Poisson's ratio. In our test on 51 measured crystals, with r²SCAN's elastic constants, Slack's was typically off by a factor of 2.6, either way. The ground state's own program gives the stresses. Our own scripts fit the elastic constants to them, and apply the published formulas."}, "values": {"longitudinal_sound_speed_of_a_polycrystal_in_km/s": 4.23, "shear_sound_speed_of_a_polycrystal_in_km/s": 2.32, "Debye_mean_of_the_sound_speeds_in_km/s": 2.59, "highest_sound_speed_in_any_direction_in_km/s": 4.43, "lowest_sound_speed_in_any_direction_in_km/s": 2.17, "acoustic_impedance_of_a_polycrystal_in_MRayl": 41.4, "Debye_temperature_from_the_elastic_constants_in_K": 282, "least_lattice_thermal_conductivity_at_300_K_by_Cahill's_model_in_W/(m_K)": 0.63, "lattice_thermal_conductivity_at_300_K_by_Slack's_formula_in_W/(m_K)": null}, "structure": {"cell": {"a": 4.413, "c": 7.216}, "sites": [["Y", "2a", 0, 0, 0], ["Au", "2b", "1/3", "2/3", 0.2123], ["Ge", "2b", "1/3", "2/3", 0.7922]], "relaxed_in": "PBEsol", "starting_structure": "a measured one from the Crystallography Open Database"}, "notes_on_the_results": {"notes": ["Sound, from the elastic constants by the DFT code's PBEsol: in a polycrystal 4.23 km/s lengthwise and 2.32 in shear, from a bulk modulus of 105 GPa, a shear modulus of 52.8 GPa and a density of 9.78 g/cm³. Its acoustic impedance is 41.4 MRayl.", "The three waves' speeds in km/s are 4.43, 2.53 and 2.20 along a; 3.66, 2.53 and 2.53 along c. Over all directions they range from 2.17 to 4.43.", "Debye temperature: 282 K, from a mean speed of 2.59 km/s, which is over the single crystal's directions and weights the slowest waves most.", "Cahill's model gives 0.63 W/(m K) at 300 K for the conductivity that its lattice would have as a glass, which is roughly the least that it could have.", "In PBEsol it is a metal, whose electrons carry and scatter heat, so Slack's estimate is left out."]}, "run_times": {"this_calculation": ["PBEsol relaxation in a fixed cell for the elastic constants, 4 runs (6 atoms, 2,250 k-points): from 11 s (4 steps) to 89 s (6 steps) on 16 vCPUs (AMD EPYC), summing to 3.1 min."]}}